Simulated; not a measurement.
{"formula": "MgCd3Te4", "space_group": "I-42m", "property": "point defect", "of": {"defect": "F on Te's site"}, "method": {"name": "HSE06 supercell at one k-point, with the atoms held where r²SCAN+rVV10 left them after a search in PBEsol, and corrected for its size", "program": "VASP 6.6.1, with our DFT code for the band gap and the permittivities, and pydefect 0.10.1 for the correction", "known_error": "Twenty donors' levels were 0.13 eV from measured ones on average, but the eight deeper than 0.1 eV were 0.3 off and the worst 1.2."}, "notes": ["Charges from +1 to −3 were calculated, in a supercell of 48 atoms whose images lie 12.2 Å apart. There, at one mean-value k-point, away from Γ, VASP relaxed 20 defect structures with PBEsol, and then, with r²SCAN+rVV10, the best at each charge that the defect held. A relaxation stops, often at its first step in the second functional, once it is predicted to gain under 4 meV more in the first or 8 meV in the second, and that gain is counted. One that runs out of steps may have up to 50 meV left. The size correction (after Kumagai and Oba) uses a static permittivity of 9.5.", "Only the nearest neighbours are listed, so longer bonds may be left out.", "The remaining notes are on the crystal's structure and ground state.", "The gap in r²SCAN+rVV10 is typically 20 to 30% too narrow, by our tests.", "With spin–orbit coupling a gap in r²SCAN+rVV10 is usually too narrow, so it needn't be nearer the real one than the gap without."], "caution": "Some of these results are doubtful; see the notes after them.", "values": {"host_band_gap_eV": 2.01, "stable_charges": null, "transition_levels": [{"charges": "+1/-1", "above_valence_band_eV": null, "below_conduction_band_eV": null}]}, "structure": {"cell": {"a": 6.497, "c": 12.993}, "sites": [["Mg", "2a", 0, 0, 0], ["Cd", "2b", 0, 0, 0.5], ["Cd", "4d", 0, 0.5, 0.25], ["Te", "8i", 0.2472, 0.2472, 0.1237]], "relaxed_in": "r²SCAN+rVV10", "starting_structure": "a calculated one from the Alexandria database"}, "ground_state": {"method": "r²SCAN+rVV10", "program": "our DFT code", "energy_above_hull_meV_per_atom": 2, "magnetic_order": "none"}, "notes_on_the_results": {"notes": ["VASP then ran HSE06 on three of the defect's structures and on the perfect cell, with the atoms held. Those are the states that were stable in r²SCAN or might become so, and the hybrid hasn't tested any other charge. The valence-band top is the perfect cell's highest level, moved by r²SCAN's step from its k-point to the true top, and the gap of 2.0 eV is HSE06's by our DFT code. These values leave out spin–orbit coupling, which narrows the ground state's gap by 0.26 eV.", "As the Fermi level rises through the gap, the defect's charge seems to go from +1 to −1. (+1/−1) isn't settled: at a charge of 0, the search for a trapped electron found only one that has at most a quarter of its orbital on any one atom, and whose depth this method can't give. Such a carrier can still be a small polaron that one atom shares with its neighbours. By r²SCAN or r²SCAN+rVV10, with the self-interaction taken out, most that we examined had over two thirds of their orbital on seven atoms. Whatever that state's energy, the charges +1 and −1 cross 1.58 eV above the valence-band top and 0.43 eV below the conduction-band bottom, so the donor level is at least that deep. The charge of −1 may not be stable at all, since the state at a charge of 0 may lie lower.", "Counting from the valence-band top, the study from r²SCAN+rVV10's energies, in the same gap, has (+1/−1) at 1.35 eV.", "At a charge of +1, it has 1 Mg at 1.86 Å and 1 Cd at 2.30 Å, where Te had 1 Mg at 2.78 Å and 3 Cd at 2.82 Å (of which 2 Cd are now 4.13 to 4.19 Å away), and lies 1.0 Å off the site. At a charge of −1, it has 1 Mg at 1.85 Å and 1 Cd at 2.29 Å, where Te had 1 Mg at 2.78 Å and 3 Cd at 2.82 Å (of which 2 Cd are now 3.36 to 3.42 Å away), and lies 1.5 Å off the site, and 2 Cd atoms have moved 0.8 to 1.0 Å towards the defect's site.", "These further numbers aren't settled. By HSE06's own states, at +1, 0 and −1, (+1/0) lies 0.07 eV inside the conduction band."]}, "run_times": {"this_property": ["Our DFT code, r²SCAN single point, 2 runs (8 atoms): 9 s (32 k-points) and 12 s (147 k-points) on 4 vCPUs (AMD EPYC).", "Our DFT code, r²SCAN single point with band energies, 3 runs (8 atoms): from 8 s (32 k-points, bands at 10 k-points) to 14 s (32 k-points, bands at 39 k-points) on 4 vCPUs (AMD EPYC), summing to 33 s.", "Our DFT code, HSE06 single point with band energies (8 atoms, 32 k-points, bands at 1 k-point): 45 s on 16 vCPUs (AMD EPYC).", "Our DFT code, r²SCAN DFPT Γ-point phonons, permittivity and Born charges with their ground state (8 atoms, 75 k-points, 7×7×7 k-mesh for the density and further k-points of its own for the field's response): 57 s on 16 vCPUs (AMD EPYC).", "pydefect, finite-size charge corrections, 26 runs: 2 to 4 s each on 4 vCPUs, summing to 67 s.", "Its runs, timed or not, include those on the perfect crystal, and the semilocal search for the defect's structures."]}}